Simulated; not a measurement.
{"formula": "GaMo4S8", "space_group": "R3m", "property": "vacancy", "of": {"defect": "Mo vacancy", "site": ["Mo", "9b", 0.1959, 0.8041, 0.2012], "charge": 0}, "method": {"name": "r²SCAN supercell, relaxed in a fixed cell", "program": "dft", "known_error": "In 25 pure metals the vacancy's energy was 0.3 eV from the measured one on average and up to 1.1 eV off, and five vacancies other than O's in compounds with a gap were 0.2 to 1.1 eV too low; no alloy or metallic compound was checked, and of magnetic compounds only two oxides, whose O vacancies were 0.3 and 0.9 eV too high."}, "notes": ["It is in a ferromagnetic supercell of 78 atoms that repeats every 11.9 Å.", "In the compound the chemical potential of Mo is at most its element's, and wherever it is lower, the vacancy costs less by as much.", "Only the neutral defect was calculated, though in a crystal with a gap a charged one may cost less.", "An element's sites are numbered in the order in which the structure lists them.", "The remaining notes are on the crystal's structure and ground state.", "r²SCAN can choose the wrong magnetic order, or give one to a crystal that really has none."], "caution": "The crystal's structure or ground state is in some doubt; see the notes after the results.", "structure": {"cell": {"a": 6.962, "c": 16.763}, "sites": [["Ga", "3a", 0, 0, 0], ["Mo", "3a", 0, 0, 0.4031], ["Mo", "9b", 0.1959, 0.8041, 0.2012], ["S", "3a", 0, 0, 0.1365], ["S", "3a", 0, 0, 0.6323], ["S", "9b", 0.1793, 0.8207, 0.4583], ["S", "9b", 0.1803, 0.8197, 0.9572]], "relaxed_in": "r²SCAN", "starting_structure": "a calculated one from the Materials Project"}, "values": {"formation_energy_with_its_atom_put_in_its_element_eV": 2.93, "the_same_with_no_atom_moved_eV": 3.52, "element_as": "bcc Mo (space group Im-3m)", "change_of_net_moment_muB": 0.0}, "ground_state": {"method": "r²SCAN", "program": "dft", "energy_above_hull_meV_per_atom": 0, "magnetic_order": "ferromagnetic", "kind_of_order_is_decided_in_this_method": false}, "notes_on_the_results": {"notes": ["Of the sites that DFT relaxed, the cheapest is Mo2.", "Relaxing moves the nearest atoms: 6 S by between 0.17 Å inwards and 0.08 Å outwards; 1 Mo by 0.04 Å outwards.", "The crystal's gap in r²SCAN is 0.32 eV, and the vacancy leaves 2.0 empty states in it, about 0.2 eV above the valence band.", "A learned potential (PET-OMat) gave DFT its first guesses, and found no other low minimum by pushing the atoms around this vacancy. 17 further starting structures for DFT had a new bond or two between the vacancy's anions, or one anion moved into the empty site. One of the first kind gave the lowest form, though those anions moved apart again. Also relaxed: Mo2 from its first guess, 0.03 eV higher (its largest move is S's 0.18 Å and its highest filled level lies about 0.1 eV above the valence band); Mo2 from a starting structure with bonded anions, 0.05 eV higher (its largest move is S's 0.19 Å); Mo1, 0.09 eV higher (its largest move is S's 0.20 Å).", "The remaining notes are on the crystal's structure and ground state.", "The magnetic order is undecided, since the lowest states are too close to rank with confidence.", "The gap depends on the order: in r²SCAN and on the same k-points, another state, with opposed spins and no net moment, has a gap that is 0.11 eV wider.", "In r²SCAN, a gap as narrow as this crystal's is often half the real one, or less."]}, "run_times": {"this_property": ["The learned potential PET-OMat, relaxations of a supercell with a vacancy (77 atoms, 2 defect positions): 67 s on 16 vCPUs (AMD EPYC).", "r²SCAN relaxation in a fixed cell, 20 runs (8 k-points, spin-polarised): from 93 s (77 atoms, 7 steps) to 9.9 min (77 atoms, 35 steps) on 16 vCPUs (AMD EPYC), summing to 89 min.", "r²SCAN single point, 46 runs (77 atoms, spin-polarised): from 41 s (8 k-points) to 5.0 min (36 k-points) on 16 vCPUs (AMD EPYC), summing to 50 min.", "r²SCAN single point, 2 runs (13 atoms, spin-polarised): 26 s (48 k-points) and 64 s (216 k-points) on 4 vCPUs (AMD EPYC).", "Together these used 37 vCPU-hours.", "Its runs, timed or not, include those on the perfect crystal, but not any shared ones behind its element's energy."]}}